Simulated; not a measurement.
{"fragment": "Ta(HN(CH3)2)(N(CH3)2)N", "formula": "TaC4H13N3", "face": "ε-TaN(10-11)", "about": "Part of a network of reactions for the thermal atomic layer deposition of TaN on itself. The slab was cut from the crystal at rev-vdW-DF2's lattice (a = 5.210, c = 2.913 Å), and is 9.2 Å thick, with its lowest 58% of atoms held and N outermost. In rev-vdW-DF2 it had the lowest surface energy of 12 endings with the film's own formula, of 4 low-index faces that aren't polar, each in its smallest cell. In rev-vdW-DF2's tests of this slab with Cl, CO and an adatom, a finer k-mesh than the energies' moved an energy of adsorption by up to 0.02 eV (0.7%), a wider cell (where the site was the same) by 0.006 eV (0.3%), and more held layers by 0.03 eV (1.1%), where the percentages are of those energies' mean size. Vibrations are taken on a rigid slab, so by the reduced mass the stretch of a bond to one of its N, other than H's, can be a quarter or more too low. The film is taken to be this form of the crystal, though it may grow in another, or be amorphous.", "method": "Plane-wave PAW DFT. rev-vdW-DF2 made the structures and vibrations, from starts that learned potentials proposed, and r²SCAN+rVV10, optB88-vdW and RPBE are single points on those structures. optB88-vdW is close kin to rev-vdW-DF2, so their agreement shows little, and RPBE has no dispersion, so it binds large fragments too weakly. A star marks what is adsorbed. Each fragment is alone in its cell on a clean face, where a film that grows is crowded and rough. Energies are electronic, with no zero-point energy unless they say so. The slab is Ta48N48, with its lowest 56 atoms held, in a cell of 1.12 nm² by 27.5 Å, with a dipole correction. Its k-mesh is 2×2 shifted for structures and 3×3 shifted for energies, which are extrapolated from a Gaussian smearing of 0.2 eV. Each energy had a search for lower electronic states. rev-vdW-DF2's also tested for a magnet, and the other methods have spin only where it found one. Free molecules and solids were relaxed in rev-vdW-DF2 too, in cells and meshes of their own, and each method has one cutoff for them and the slab. Atoms count as bonded within 1.22 times the sum of their covalent radii plus 0.1 Å, and hollows of different stacking aren't told apart. Wavenumbers are with the slab held still, so by the reduced mass the stretch of a bond to one of its atoms is too low, by up to about half where that atom is much the lighter.", "search": "The learned potential PET-MAD relaxed 112 starts, which were made by docking it at random sites. It then tried 96 changes to the lowest. Another learned potential relaxed 144 more starts. DFT relaxed 5 of the proposed structures.", "known_errors": ["Against 9 binding energies of H, O and small molecules on Ru, Rh and Ir, derived from measurements, the mean absolute error was 0.33 eV (29% of the mean size) in rev-vdW-DF2, 0.49 (43%) in r²SCAN+rVV10, 0.33 (29%) in optB88-vdW and 0.29 (25%) in RPBE. In rev-vdW-DF2, all of them were too strong. RPBE's error is mostly that of NH₃ and two alkanes, which it binds too weakly or not at all. In rev-vdW-DF2, 7 differences between them of over 0.2 eV (0.61 on average) were 25% off, and 100% had the right sign. So rev-vdW-DF2 missed our pass mark (0.2 eV and 25%, with differences under 50% off and 85% right in sign). Trends between faces are barely tested. No measured case had a halogen, a precursor or a large ligand, or was on Mo or a compound.", "In all 26 whole reactions that were checked against tabulated enthalpies (of metal halides, carbonyls and RuO₄), all four methods put the way from the gaseous precursor to the film too far uphill, by a mean 1.6 to 1.9 eV a molecule (47% to 57% of the mean size). Their spread doesn't show this error, and how it's shared among the steps is unknown.", "A random 75 early fragments were searched again, about three times as hard and from another seed. In rev-vdW-DF2 that found a state over 0.1 eV lower (3% of a mean formation energy) in 6 of them, by at most 0.8 eV. The larger ones among them had had about 50 to 65 starts on PET-MAD, where later ones have 112."], "first_starts_that_became_something_else_on_PET-MAD": {"Ta(HN(CH3)2)N* + N(CH3)2*": 3}, "formation_energy_eV": {"reaction": "Ta(solid) + 4 CH4(g) + 3 NH3(g) → Ta(HN(CH3)2)(N(CH3)2)N* + 6 H2(g)", "rev-vdW-DF2": -0.45, "r²SCAN+rVV10": -0.31, "optB88-vdW": -0.83, "RPBE": 2.35, "range": "3.18 eV, 323% of their mean size (0.52 eV without RPBE)", "signs": "differ, but only by RPBE's"}, "in_rev-vdW-DF2": {"bonded": "Ta to 1 N and 4 Ta; N to 1 Ta; N to 2 Ta", "bonds_to_the_slab_Å": {"Ta1–N(s)": [2.23], "Ta1–Ta(s)": [2.73, 3.01, 3.22, 3.28], "N16–Ta(s)": [2.21], "N21–Ta(s)": [2.06, 2.4]}, "own_bonds_Å": {"Ta1–N6": 2.25, "C2–N6": 1.49, "N6–C8": 1.49, "Ta1–N16": 2.18, "C12–N16": 1.48, "N16–C17": 1.48, "Ta1–N21": 1.88}, "bader_charge_e": -0.48, "bader_charges_e": {"Ta1": 1.53, "C2": 0.28, "N6": -1.07, "C8": 0.27, "C12": 0.27, "N16": -1.19, "C17": 0.3, "N21": -1.45}, "work_function_eV": {"clean": 4.28, "with_it": 3.02}, "d_band_centre_of_the_bonded_atoms_when_clean_eV": 0.9, "largest_move_of_a_slab_atom_Å": 0.22, "wavenumbers_cm-1": "68 76 94 103 112 125 136 153 179 190 192 215 227 229 252 259 282 299 386 432 456 491 503 742 875 891 990 1002 1014 1037 1067 1090 1092 1126 1196 1198 1222 1378 1384 1405 1411 1413 1416 1424 1425 1435 1439 1448 1451 1461 2846 2894 2925 2927 2937 2959 2995 3002 3013 3025 3033 3040 3087", "poses_and_their_eV_above_it_on_the_structures_mesh": [["Ta to 1 N and 4 Ta; N to 1 Ta; N to 2 Ta", 0.0], ["Ta to 2 N and 4 Ta; N to 1 Ta; N to 2 Ta", 0.27]], "structure_Å": "Ta1 0.00 0.00 1.28; C2 2.61 -0.34 3.01; H3 3.59 0.03 3.36; H4 2.76 -1.25 2.41; H5 1.98 -0.56 3.88; N6 1.95 0.69 2.17; H7 2.53 0.80 1.31; C8 1.90 1.99 2.89; H9 1.24 1.89 3.76; H10 1.51 2.77 2.22; H11 2.91 2.28 3.23; C12 -0.05 -2.69 2.59; H13 -0.02 -2.17 3.58; H14 -0.47 -3.70 2.76; H15 0.96 -2.81 2.20; N16 -0.91 -1.94 1.64; C17 -2.28 -1.93 2.20; H18 -2.68 -2.95 2.25; H19 -2.96 -1.34 1.57; H20 -2.27 -1.49 3.21; N21 -1.27 1.35 0.93; Ta(s) 0.88 0.16 -1.30; Ta(s) -2.56 0.23 -0.76; Ta(s) -0.46 -2.40 -0.48; Ta(s) -0.49 2.68 -0.45; N(s) 1.29 -1.39 0.11"}, "run_times": ["a search for a fragment's poses with the learned potential PET-MAD (117 atoms): 1,235 s on 16 vCPUs (Intel Xeon).", "relaxations with a learned potential, and not DFT (117 atoms): 36 s on one shared H100.", "rev-vdW-DF2 relaxation of a slab, 6 runs (96 to 117 atoms): 72 to 654 s each on 16 vCPUs (AMD EPYC, Intel Xeon).", "rev-vdW-DF2 single point on a slab, with a search for lower electronic states, 3 runs (96 to 117 atoms): 88 to 674 s each on 16 vCPUs (AMD EPYC, Intel Xeon).", "r²SCAN+rVV10 single point on a slab, with a search for lower electronic states, 2 runs (96 to 117 atoms): 280 to 327 s each on 16 vCPUs (AMD EPYC).", "optB88-vdW single point on a slab, with a search for lower electronic states, 2 runs (96 to 117 atoms): 127 to 336 s each on 16 vCPUs (Intel Xeon).", "RPBE single point on a slab, with a search for lower electronic states, 2 runs (96 to 117 atoms): 103 to 119 s each on 16 vCPUs (AMD EPYC, Intel Xeon).", "rev-vdW-DF2 force constants of an adsorbate by finite differences in the DFT code, 4 runs (117 atoms): 959 to 2,706 s each on 16 vCPUs (AMD EPYC, Intel Xeon)."]}